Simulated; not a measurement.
{"formula": "Sr5TaN4F2", "space_group": "Amm2", "property": "phonon spectrum", "method": {"name": "harmonic phonons by finite displacements in r²SCAN", "program": "Our DFT code for the forces and phonopy 4.13 for the interpolation, with our own scripts for the force constants and sums", "known_error": "In our tests of r²SCAN, 11 of 136 crystals with a measured structure had an imaginary mode, and in 7 crystals whose lowest mode was at 20i to 73i cm⁻¹, VASP's lay within 9 cm⁻¹ of it."}, "notes": ["The force constants are from frozen waves at 6 distinct wavevectors, on a superlattice that is at least 11 Å across.", "The zone's boundary is listed only where a wave doubles the cell.", "The dispersion's lines are in the reciprocal axes of the conventional cell, and run from Γ up to the wave that doubles the primitive cell. A point with * is interpolated, which is least sure for the lowest branches, and can make a real mode imaginary. Without the LO–TO splitting, its longitudinal modes may be too low at ζ = 0, and any interpolated point is less sure.", "A negative frequency is an imaginary one.", "Wavevectors q are in the reciprocal axes of the conventional cell. After ≡ comes the shortest equivalent one.", "The values leave out spin–orbit coupling.", "The remaining notes are on the crystal's structure and ground state.", "r²SCAN can choose the wrong magnetic order, or give one to a crystal that really has none."], "caution": "Some of these results are doubtful; see the notes after them.", "values": {"has_imaginary_modes": true, "most_imaginary_frequency_cm-1": -61, "most_imaginary_at": "q = (1/2, 0, 1) ≡ (1/2, 1, 0)", "highest_frequency_cm-1": 794, "optical_frequencies_at_gamma_cm-1": [71, 82, 94, 105, 116, 118, 126, 138, 144, 148, 156, 156, 157, 172, 179, 185, 186, 214, 218, 227, 231, 233, 314, 325, 359, 361, 374, 383, 457, 598, 616, 623, 784], "frequencies_at_zone_boundary_cm-1": {"q = (1/2, 0, 1) ≡ (1/2, 1, 0)": [-61, 59, 65, 73, 77, 91, 94, 99, 103, 118, 118, 130, 137, 157, 158, 171, 174, 178, 193, 205, 214, 220, 226, 233, 248, 271, 311, 358, 397, 405, 434, 444, 606, 642, 643, 794], "q = (0, 0, 1) ≡ (0, 1, 0)": [-42, 25, 69, 71, 71, 86, 86, 91, 94, 105, 123, 126, 138, 146, 156, 165, 181, 196, 196, 206, 219, 223, 224, 231, 247, 272, 297, 360, 378, 427, 428, 470, 614, 622, 645, 793], "q = (0, 1/2, 1/2)": [-18, 64, 77, 79, 81, 83, 87, 104, 107, 118, 118, 126, 149, 154, 162, 169, 178, 183, 184, 208, 215, 215, 225, 231, 270, 276, 307, 363, 373, 390, 406, 470, 614, 617, 656, 791], "q = (1/2, 0, 0)": [43, 51, 58, 59, 81, 100, 115, 124, 126, 135, 137, 142, 149, 150, 158, 163, 168, 170, 175, 183, 212, 219, 229, 233, 254, 312, 360, 361, 363, 383, 400, 438, 598, 611, 673, 784], "q = (1/2, 1/2, 1/2)": [48, 61, 76, 81, 90, 96, 107, 109, 114, 115, 129, 133, 144, 151, 157, 162, 172, 172, 183, 202, 211, 225, 226, 229, 267, 286, 318, 365, 367, 406, 430, 436, 616, 635, 635, 788]}, "dispersion_cm-1": {"(ζ, 0, 0)": {"ζ = 0": [0, 0, 0, 71, 82, 94, 105, 116, 118, 126, 138, 144, 148, 155, 156, 157, 172, 179, 185, 186, 214, 218, 227, 231, 233, 314, 325, 359, 361, 374, 383, 457, 598, 616, 623, 784], "ζ = 1/24*": [-1, 5, 10, 72, 82, 93, 106, 115, 119, 126, 138, 144, 148, 155, 156, 157, 172, 179, 185, 186, 214, 218, 228, 231, 233, 314, 326, 359, 361, 374, 383, 456, 598, 616, 624, 784], "ζ = 1/4*": [24, 28, 51, 76, 77, 85, 115, 116, 130, 136, 138, 140, 145, 152, 156, 159, 167, 178, 182, 184, 214, 217, 230, 233, 241, 313, 343, 360, 361, 383, 387, 449, 598, 611, 650, 785], "ζ = 1/2": [43, 51, 58, 59, 81, 100, 115, 124, 126, 135, 137, 142, 149, 150, 158, 163, 168, 170, 175, 183, 212, 219, 229, 233, 254, 312, 360, 361, 363, 383, 400, 438, 598, 611, 673, 784]}, "(0, ζ, 0)": {"ζ = 0": [0, 0, 0, 71, 82, 94, 105, 116, 118, 126, 138, 144, 148, 155, 156, 157, 172, 179, 185, 186, 214, 218, 227, 231, 233, 314, 325, 359, 361, 374, 383, 457, 598, 616, 623, 784], "ζ = 1/2*": [36, 45, 62, 72, 75, 80, 83, 107, 108, 121, 121, 128, 135, 153, 155, 162, 175, 189, 198, 206, 213, 214, 227, 234, 240, 292, 306, 355, 369, 406, 410, 462, 613, 618, 626, 790], "ζ = 1": [-42, 25, 69, 71, 71, 86, 86, 91, 94, 105, 123, 126, 138, 146, 156, 165, 181, 196, 196, 206, 219, 223, 224, 231, 247, 272, 297, 360, 378, 427, 428, 470, 614, 622, 645, 793]}, "(0, 0, ζ)": {"ζ = 0": [0, 0, 0, 71, 82, 94, 105, 116, 118, 126, 138, 144, 148, 155, 156, 157, 172, 179, 185, 186, 214, 218, 227, 231, 233, 314, 325, 359, 361, 374, 383, 457, 598, 616, 623, 784], "ζ = 1/2*": [-18, 40, 58, 82, 83, 88, 97, 109, 114, 117, 124, 128, 136, 147, 165, 168, 176, 189, 191, 204, 214, 216, 225, 231, 264, 278, 301, 369, 385, 389, 397, 470, 614, 626, 648, 789], "ζ = 1": [-42, 25, 69, 71, 71, 86, 86, 91, 94, 105, 123, 126, 138, 146, 156, 165, 181, 196, 196, 206, 219, 223, 224, 231, 247, 272, 297, 360, 378, 427, 428, 470, 614, 622, 645, 793]}}, "density_of_states": {"bin_width_cm-1": 40, "percent_of_modes": [2, 9, 14, 15, 12, 13, 5, 3, 2, 7, 4, 2, 0, 0, 0, 6, 2, 0, 0, 3], "percent_imaginary": 0.9}, "mean_frequency_cm-1": null, "zero_point_energy_meV_per_atom": null, "vibrational_entropy_J_per_K_mol_atoms": null, "isochoric_heat_capacity_J_per_K_mol_atoms": null}, "structure": {"cell": {"a": 7.378, "b": 10.081, "c": 6.092}, "sites": [["Sr", "2a", 0, 0, 0], ["Sr", "8f", 0.2716, 0.1767, 0.4972], ["Ta", "2b", 0.5, 0, 0.0067], ["N", "4c", 0.287, 0, 0.1982], ["N", "4e", 0.5, 0.1597, 0.8194], ["F", "4d", 0, 0.2266, 0.7988]], "relaxed_in": "r²SCAN", "starting_structure": "a calculated one from the Alexandria database"}, "ground_state": {"method": "r²SCAN", "program": "our DFT code", "energy_above_hull_meV_per_atom": 72, "magnetic_order": "ferromagnetic", "kind_of_order_is_decided_in_this_method": false}, "notes_on_the_results": {"notes": ["With so small a gap the electrons are smeared by 0.15 eV, as a metal's are, which can put some of them across it.", "The band gap in r²SCAN is too small for Born charges, so the LO–TO splitting is left out near Γ, and the top of each band of modes may be too low. So may the highest frequency, and any gap between the bands may be too wide or not be real.", "There are imaginary modes at 3 of the 6 wavevectors that were calculated. The lowest calculated mode is 61i cm⁻¹ at q = (1/2, 0, 1) ≡ (1/2, 1, 0). It has 68% of its kinetic energy on Sr, 16% on N and 16% on F. So the crystal would distort at 0 K, unless zero-point motion prevents it. Heat can make such a structure stable, which harmonic phonons can't show.", "The sums over the modes don't count as values, since they need every mode to be real. With every imaginary mode, which is 0.9% of all, taken as a real one of the same size, the sums over the zone give a mean frequency of 246 cm⁻¹, a zero-point energy of 45.8 meV per atom, and at 298 K an entropy of 29.2 and a heat capacity of 21.5 J/(K·mol of atoms). The lowest gap in the spectrum runs from 474 to 598 cm⁻¹.", "The forces are those of its calculated ferromagnetic order at 0 K.", "The remaining notes are on the crystal's structure and ground state.", "The magnetic order is undecided, since a rougher run with opposed spins, which are slight within the atomic spheres, ended near or below parallel spins and wasn't followed up.", "In r²SCAN, a gap as narrow as this crystal's is often half the real one, or less."]}, "run_times": {"this_property": ["Our DFT code, r²SCAN single point, 93 runs (spin-polarised): from 25 s (12 atoms, 360 k-points) to 3.0 min (24 atoms, 180 k-points) on 16 vCPUs, summing to 2.5 h.", "phonopy, phonon spectrum and thermal properties from given force constants (12 atoms): 2 s on 4 vCPUs (AMD EPYC).", "phonopy, phonon density of states from given force constants (12 atoms): 1 s on 4 vCPUs (AMD EPYC).", "phonopy, phonon dispersion from given force constants (12 atoms): 1 s on 4 vCPUs (AMD EPYC).", "Together these used 40 vCPU-hours."]}}